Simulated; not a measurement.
{"conductor": "Mo (bcc)", "boundary": "Σ3 (110) twist boundary", "disorientation_deg": 60.0, "guest": "Cl", "series": ["The resistance that guests add to the Σ3 (110) twist boundary of Mo (bcc)", "The resistance that Cl adds to conductors' grain boundaries"], "method": "Landauer transmission at zero bias between two semi-infinite perfect crystals, from plane-wave PAW DFT in our DFT code, in r²SCAN, PBEsol and LAK (the meta-GGA of Lebeda, Aschebrock and Kümmel), all on one structure. The junction's potential comes from a slab of 69 atoms, with about 15 Å or more of each crystal, k-points that span 38 Å or more, a Gaussian smearing of 0.1 eV and no search for lower electronic states. Each crystal's potential comes from a bulk run of its own. The plane waves fade out smoothly around 450 eV in r²SCAN, 390 eV in PBEsol and 570 eV in LAK. The conductance per area, G, is averaged over the electrons' energies at 300 K, with the atoms at rest, and is summed over 1,606 inequivalent k-points in r²SCAN, which the program refined. With G₁ and G₂ the perfect crystals' ballistic conductances, the specific resistance is 1/G − (1/G₁ + 1/G₂)/2, a formula that takes the arriving electrons' directions to be randomised. 1 fΩ m² is 10⁻¹⁵ Ω m². Those sizes and methods are of the cell with 4.75 guests per nm². The clean boundary has the same cutoffs, in its own repeat.", "structure_found_by": "The clean boundary is flat, ordered and at 0 K. 2,604 trials on interatomic potentials, ranked by the learned potential PET-MAD, proposed its forms. r²SCAN relaxed the best in a periodic bicrystal, whose boundaries are about 15 Å apart, and this is the lowest that ended soundly, or the simplest that ties with it. It was then set between two perfect crystals at r²SCAN's lattice, which were held at the offset of that bicrystal's grains, and r²SCAN relaxed the 20 Å between them again, in a slab with about 7 Å or more of each. At 1.19 guests per nm², a learned potential proposed the guest's sites, r²SCAN relaxed 10 of them, and the lowest sound one was taken. Each denser cell starts from that site in a smaller repeat, with no new search, so it needn't be the lowest form at its coverage, and whether it would form wasn't calculated. Every cell was relaxed as a bicrystal with guests at one of its two boundaries, whose grains could part and slide, and then between perfect crystals as the clean one was. The guests are an ordered array, and not a random one. The dilute guest had no moment over 0.1 μB, so no cell has spin.", "tests": "On 15 ordered grain boundaries in 11 conductors, 25 Å of each crystal in the slab changed the resistance by at most 0.5%. Relaxing a region about 10 Å thicker around each of those boundaries changed its resistance by at most 2%. As a second code, SIESTA with TBtrans repeated 200 of our smaller ordered boundaries in PBEsol, on the same structures and by the same formula. Of those, 95 had a guest, and 183 were drawn at random. It gave no result on 2 more. Our DFT code's whole resistance differed from SIESTA's by a median 1.3%, and by at most 20%. In seven null tests, in which the guest was the host's own atom in a shaken supercell, the resistance came within 1.5% of the clean boundary's, and our margin for a real change is twice that. Without the refined run, what the guests add in the main method moved by a median 0.2% of the clean boundary's resistance, and by at most 3%, in 51 cells of 19 cases. A null test at copper's coherent twin was then 3.6% off, so without that run the margin is 7% at a boundary that reflects under a tenth.", "lab_check": "We found no usable measurement of what a known amount of an impurity adds to a boundary's resistance. On elemental metals' clean boundaries this method missed its lab check, as in earlier studies, since real polycrystals resisted up to several times as much.", "the_dilute_site": {"about": "In r²SCAN, PBEsol and RPBE, on r²SCAN's structures, scaled to each method's lattice, at a fixed length and at 0 K. A negative energy favours the boundary over the guest's lowest site in the bulk. In 20 tests, twice the area moved such an energy by about 0.04 eV on average (3 to 6% of the mean size), and by 0.2 eV at most. The lab check above isn't of these energies.", "sort": "in place of Mo", "distance_from_the_boundary's_plane_A": 0.82, "segregation_energy_eV": {"r²SCAN": -0.61, "PBEsol": -0.51, "RPBE": -0.53}}, "by_coverage": [{"guests_per_nm2": 1.19, "guests'_spacing_along_their_rows_and_between_those_A": [9.5, 8.9], "doubts": ["Some of these results are doubtful; see the notes after them."], "results": {"r²SCAN": {"specific_resistance_fOhm_m2": 0.975, "conductance_per_fOhm_m2": 0.5435, "perfect_crystal's_ballistic_conductance_per_fOhm_m2": 1.16, "percent_of_channels_reflected": 53.0, "percent_that_must_reflect_for_want_of_a_channel_at_the_same_wavevector_of_this_cell": 7.0, "program's_estimate_of_the_k_sum's_error_in_the_conductance_percent": 0.7}, "PBEsol": {"specific_resistance_fOhm_m2": 0.927, "conductance_per_fOhm_m2": 0.5674, "perfect_crystal's_ballistic_conductance_per_fOhm_m2": 1.2, "percent_of_channels_reflected": 52.6, "percent_that_must_reflect_for_want_of_a_channel_at_the_same_wavevector_of_this_cell": 6.0, "program's_estimate_of_the_k_sum's_error_in_the_conductance_percent": 0.7}, "LAK": {"specific_resistance_fOhm_m2": 1.04, "conductance_per_fOhm_m2": 0.5163, "perfect_crystal's_ballistic_conductance_per_fOhm_m2": 1.11, "percent_of_channels_reflected": 53.6, "percent_that_must_reflect_for_want_of_a_channel_at_the_same_wavevector_of_this_cell": 7.0, "program's_estimate_of_the_k_sum's_error_in_the_conductance_percent": 0.8}}, "clean_boundary's_specific_resistance_fOhm_m2": {"r²SCAN": 0.76, "PBEsol": 0.741, "LAK": 0.792}, "added_resistance_fOhm_m2": {"r²SCAN": 0.215, "PBEsol": 0.186, "LAK": 0.246}, "added_as_percent_of_the_clean": {"r²SCAN": 28, "PBEsol": 25, "LAK": 31}, "agreement": "All 3 methods with a value have it raise the resistance, by 25% to 31%.", "in_r²SCAN": {"guest's_neighbours_within_1.25_times_its_shortest_bonds_A": {"Mo": [2.43, 2.45, 2.61, 2.62, 2.7, 2.9, 3.02]}, "widening_over_the_clean_boundary_A": 0.0, "grains'_slide_from_the_start_A": 0.3, "largest_change_in_a_distance_under_3.5_A_from_the_start_A": 0.2, "guest's_Bader_charge_e": -0.81}, "notes_on_the_results": {"doubts": ["In r²SCAN and PBEsol and LAK this cell or the clean one lacks the second, refined self-consistent run, so their difference is less sure."]}}, {"guests_per_nm2": 2.37, "guests'_spacing_along_their_rows_and_between_those_A": [5.5, 7.7], "doubts": ["Some of these results are doubtful; see the notes after them."], "results": {"r²SCAN": {"specific_resistance_fOhm_m2": 1.12, "conductance_per_fOhm_m2": 0.5043, "perfect_crystal's_ballistic_conductance_per_fOhm_m2": 1.16, "percent_of_channels_reflected": 56.4, "percent_that_must_reflect_for_want_of_a_channel_at_the_same_wavevector_of_this_cell": 8.0, "program's_estimate_of_the_k_sum's_error_in_the_conductance_percent": 0.7}, "PBEsol": {"specific_resistance_fOhm_m2": 1.06, "conductance_per_fOhm_m2": 0.5286, "perfect_crystal's_ballistic_conductance_per_fOhm_m2": 1.2, "percent_of_channels_reflected": 55.8, "percent_that_must_reflect_for_want_of_a_channel_at_the_same_wavevector_of_this_cell": 8.0, "program's_estimate_of_the_k_sum's_error_in_the_conductance_percent": 0.7}, "LAK": {"specific_resistance_fOhm_m2": 1.19, "conductance_per_fOhm_m2": 0.4783, "perfect_crystal's_ballistic_conductance_per_fOhm_m2": 1.11, "percent_of_channels_reflected": 57.0, "percent_that_must_reflect_for_want_of_a_channel_at_the_same_wavevector_of_this_cell": 9.0, "program's_estimate_of_the_k_sum's_error_in_the_conductance_percent": 0.7}}, "clean_boundary's_specific_resistance_fOhm_m2": {"r²SCAN": 0.76, "PBEsol": 0.741, "LAK": 0.792}, "added_resistance_fOhm_m2": {"r²SCAN": 0.359, "PBEsol": 0.315, "LAK": 0.4}, "added_as_percent_of_the_clean": {"r²SCAN": 47, "PBEsol": 43, "LAK": 50}, "agreement": "All 3 methods with a value have it raise the resistance, by 43% to 50%.", "in_r²SCAN": {"guest's_neighbours_within_1.25_times_its_shortest_bonds_A": {"Mo": [2.39, 2.43, 2.53, 2.56, 2.7, 2.88]}, "widening_over_the_clean_boundary_A": 0.01, "grains'_slide_from_the_start_A": 0.37, "largest_change_in_a_distance_under_3.5_A_from_the_start_A": 0.38, "guest's_Bader_charge_e": -0.81}, "notes_on_the_results": {"doubts": ["From its start at the searched site the grains slid by 0.4 Å, and neighbours' distances changed by up to 0.4 Å. So the boundary has changed its form, and the added resistance includes that.", "In r²SCAN and PBEsol and LAK this cell or the clean one lacks the second, refined self-consistent run, so their difference is less sure."]}}, {"guests_per_nm2": 4.75, "guests'_spacing_along_their_rows_and_between_those_A": [2.7, 7.7], "doubts": ["Some of these results are doubtful; see the notes after them."], "results": {"r²SCAN": {"specific_resistance_fOhm_m2": 1.13, "conductance_per_fOhm_m2": 0.5025, "perfect_crystal's_ballistic_conductance_per_fOhm_m2": 1.16, "percent_of_channels_reflected": 56.6, "percent_that_must_reflect_for_want_of_a_channel_at_the_same_wavevector_of_this_cell": 11.0, "program's_estimate_of_the_k_sum's_error_in_the_conductance_percent": 0.6}, "PBEsol": {"specific_resistance_fOhm_m2": 1.05, "conductance_per_fOhm_m2": 0.5292, "perfect_crystal's_ballistic_conductance_per_fOhm_m2": 1.2, "percent_of_channels_reflected": 55.8, "percent_that_must_reflect_for_want_of_a_channel_at_the_same_wavevector_of_this_cell": 11.0, "program's_estimate_of_the_k_sum's_error_in_the_conductance_percent": 0.6}, "LAK": {"specific_resistance_fOhm_m2": 1.2, "conductance_per_fOhm_m2": 0.4752, "perfect_crystal's_ballistic_conductance_per_fOhm_m2": 1.11, "percent_of_channels_reflected": 57.3, "percent_that_must_reflect_for_want_of_a_channel_at_the_same_wavevector_of_this_cell": 11.0, "program's_estimate_of_the_k_sum's_error_in_the_conductance_percent": 0.7}}, "clean_boundary's_specific_resistance_fOhm_m2": {"r²SCAN": 0.76, "PBEsol": 0.741, "LAK": 0.792}, "added_resistance_fOhm_m2": {"r²SCAN": 0.366, "PBEsol": 0.314, "LAK": 0.413}, "added_as_percent_of_the_clean": {"r²SCAN": 48, "PBEsol": 42, "LAK": 52}, "agreement": "All 3 methods with a value have it raise the resistance, by 42% to 52%.", "in_r²SCAN": {"guest's_neighbours_within_1.25_times_its_shortest_bonds_A": {"Mo": [2.57, 2.6, 2.67, 2.73, 2.78, 2.84, 3.1, 3.11], "Cl": [2.73, 2.73]}, "widening_over_the_clean_boundary_A": -0.04, "grains'_slide_from_the_start_A": 0.13, "largest_change_in_a_distance_under_3.5_A_from_the_start_A": 0.53, "guest's_Bader_charge_e": -0.74}, "notes_on_the_results": {"doubts": ["In r²SCAN and PBEsol and LAK this cell or the clean one lacks the second, refined self-consistent run, so their difference is less sure."]}}], "the_boundary": {"about": "In r²SCAN, for the clean boundary in the periodic bicrystal. A bond joins atoms within 3.8 Å. An atom is disturbed if its neighbours lie, as a root mean square, over a tenth of the shortest bond from their places in either grain.", "lattice_constants_A": [3.151, 3.151, 3.151], "energy_J_m2": 0.673, "excess_volume_A3_per_A2": 0.07, "repeat's_area_A2": 21.1, "the_boundary's_plane_is": "no mirror or glide plane", "disturbed_atoms_per_nm2": 28.5, "net_bonds_missing_per_nm2": 0.0, "shortest_distances_A": {"bicrystal": {"Mo–Mo": 2.7}, "bulk": {"Mo–Mo": 2.73}}}, "structure_at_4.75_guests_per_nm2": {"guest's_place_among_the_atoms_between_counted_from_0": 12, "repeat_in_the_plane_A": [[7.7178, 0.0, 0.0], [0.0, 2.7287, 0.0]], "lower_crystal": {"fills_the_heights_below_A": 3.397, "vectors_A": [[0.0, -2.7287, 0.0], [2.5726, 0.9096, 0.0], [-1.2863, 0.9096, 2.2279]], "atoms_A": [["Mo", 5.132, 0.455, 6.739]]}, "atoms_between_A": [["Mo", 6.416, 2.272, 4.511], ["Mo", 1.271, 0.451, 4.511], ["Mo", 3.843, 1.357, 4.51], ["Mo", 5.128, 0.44, 6.739], ["Mo", 7.702, 1.348, 6.743], ["Mo", 2.555, 2.268, 6.745], ["Mo", 1.268, 0.43, 8.955], ["Mo", 6.416, 2.262, 8.962], ["Mo", 3.829, 1.345, 8.975], ["Mo", 5.129, 0.434, 11.145], ["Mo", 2.579, 2.276, 11.168], ["Mo", -0.015, 1.309, 11.182], ["Cl", 1.309, 1.257, 13.424], ["Mo", 3.977, 1.284, 13.455], ["Mo", 6.474, 0.303, 13.475], ["Mo", 5.274, 2.198, 15.695], ["Mo", 0.121, 1.318, 15.698], ["Mo", 2.726, 0.377, 15.728], ["Mo", 3.969, 1.279, 17.891], ["Mo", 6.544, 0.367, 17.901], ["Mo", 1.393, 2.202, 17.919], ["Mo", 2.687, 0.367, 20.127], ["Mo", 0.114, 1.284, 20.131], ["Mo", 5.259, 2.19, 20.132], ["Mo", 3.965, 1.271, 22.359], ["Mo", 6.538, 0.357, 22.358], ["Mo", 1.392, 2.179, 22.358]], "upper_crystal": {"fills_the_heights_above_A": 23.473, "vectors_A": [[2.5726, -0.9096, 0.0], [0.0, 2.7287, 0.0], [-1.2863, -0.9096, 2.2279]], "atoms_A": [["Mo", 5.25, -0.555, 20.131]]}}, "run_times": ["r²SCAN relaxation between two leads, in our DFT code, 2 runs (45 atoms): 91 to 144 s each on 16 vCPUs (AMD EPYC).", "r²SCAN relaxation of a bicrystal and its third vector, in our DFT code, 4 runs (78 to 156 atoms): 87 to 399 s each on 32 vCPUs (AMD EPYC 9755, Intel Xeon).", "r²SCAN relaxation between two leads, in our DFT code, 2 runs (90 to 180 atoms): 15 to 36 s each on one H100.", "r²SCAN transmission in our DFT code, 2 runs (138 to 276 atoms): 184 to 531 s each on one H100.", "PBEsol transmission in our DFT code (276 atoms): 480 s on one H100.", "LAK transmission in our DFT code (276 atoms): 750 s on one H100.", "r²SCAN transmission in our DFT code, 2 runs (69 atoms): 1,362 to 2,559 s each on 16 vCPUs (AMD EPYC, Intel Xeon 6975P-C).", "PBEsol transmission in our DFT code, 2 runs (69 atoms): 1,201 to 1,753 s each on 16 vCPUs (AMD EPYC, Intel Xeon).", "LAK transmission in our DFT code, 2 runs (69 atoms): 3,780 to 3,972 s each on 16 vCPUs (AMD EPYC 9755, Intel Xeon Platinum 8375C).", "PBEsol transmission in our DFT code (138 atoms): 3,750 s on 32 vCPUs (AMD EPYC 9755).", "LAK transmission in our DFT code (138 atoms): 5,855 s on 32 vCPUs (AMD EPYC 9755).", "r²SCAN relaxation of a bicrystal and its third vector, in our DFT code, 2 runs (39 atoms): 41 to 178 s each on 16 vCPUs (Intel Xeon)."]}